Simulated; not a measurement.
{"formula": "LaCuO2", "space_group": "R-3m", "property": "the optical frequencies, with the atoms that move in each", "method": {"name": "lattice dynamics at Γ, starting from the crystal as relaxed in revPBE", "program": "our DFT code", "run_in": "revPBE", "as_run": ["Our DFT code calculated the vibrations at Γ by perturbation theory in revPBE, for the relaxed crystal."], "in_general": "The harmonic frequencies at the zone centre of the primitive cell are calculated in the ground state's own method and magnetic order, for a metal or an insulator. They leave out the longitudinal shift, anharmonicity and the rest of the zone, so they can't show that a crystal is stable. Against 15 or more crystals' measurements, r²SCAN's and HSE06's highest frequency was typically 2 or 3% off, more if soft. Our DFT code gives the force constants, or VASP the forces on displaced atoms, from which our own scripts take them. The scripts impose the crystal's symmetry and the acoustic sum rule, and find the modes."}, "notes": ["Our DFT code calculated the vibrations at Γ by perturbation theory in revPBE, for the relaxed crystal."], "values": {"lowest_optical_vibration_at_Γ_in_cm⁻¹": 106, "highest_vibration_at_Γ_without_the_longitudinal_shift_in_cm⁻¹": 605}, "structure": {"cell": {"a": 3.888, "c": 17.182}, "sites": [["La", "3a", 0, 0, 0], ["Cu", "3b", 0, 0, 0.5], ["O", "6c", 0, 0, 0.3935]], "relaxed_in": "revPBE", "starting_structure": "a measured one from the Crystallography Open Database"}, "notes_on_the_results": {"notes": ["Optical vibrations at Γ in cm⁻¹, each with the element that has the largest share of its kinetic energy: 106 (×2, 66% Cu), 186 (43% Cu), 256 (×2, 86% O), 277 (×2, 100% O), 566 (70% O), 605 (100% O). In a polar crystal these are the transverse frequencies.", "Each element's frequency in cm⁻¹, if one of its atoms moved in every primitive cell, all in step, with the other atoms held, as a root mean square over sites and directions: La 102, Cu 213 and O 379. That leaves out the forces between an atom and its own copies, the nearest 3.9 Å away, so an atom that moved alone could be far faster. The root mean square of all the frequencies at Γ, with the three acoustic ones as zero, is 293 cm⁻¹."]}, "run_times": {"this_calculation": ["Our DFT code, revPBE DFPT Γ-point phonons with their ground state (4 atoms, 196 k-points): 30 s on 4 vCPUs (Intel Xeon)."]}}